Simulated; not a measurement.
{"formula": "AcFeCoB2", "space_group": "I-4m2", "property": "plasma frequency and Fermi velocity", "method": {"name": "r²SCAN", "program": "The DFT code and BoltzTraP2 26.3.1", "known_error": "In our tests on 28 metals, its plasma frequencies missed the measured ones by 13% in the median and were mostly too high, most of all in the magnets Fe and FeSn, at 1.7 and 2.6 times the measured."}, "notes": ["BoltzTraP2 interpolated the bands from 264 irreducible k-points. The sums over the Fermi surface are at 300 K, without spin–orbit coupling. The plasma frequency is Drude's, unscreened. All electrons are taken to have one mean free path λ, which isn't calculated. Correlations that make electrons heavier are left out.", "These are the figures of the magnetic order that is given, and can change much with that order.", "The remaining notes are on the crystal's structure and ground state.", "r²SCAN puts the magnetic metals Cr, Fe and Co too low in energy beside many of their compounds, so one that has been made can seem unstable, most of all where that element is among its competing phases."], "caution": "The crystal's structure or ground state is in some doubt; see the notes after the results.", "structure": {"cell": {"a": 3.692, "c": 10.483}, "sites": [["Ac", "2a", 0, 0, 0], ["Fe", "2c", 0, 0.5, 0.25], ["Co", "2d", 0, 0.5, 0.75], ["B", "4e", 0, 0, 0.3198]], "relaxed_in": "r²SCAN", "starting_structure": "a calculated one from the Alexandria database"}, "values": {"plasma_frequency_eV": 2.41, "rms_fermi_velocity_1e5_m_per_s": 2.92, "resistivity_times_mean_free_path_1e-16_ohm_m2": 28.5, "lowest_plasma_frequency_eV": 2.34, "highest_plasma_frequency_eV": 2.53, "resistivity_times_mean_free_path_along_best_axis_1e-16_ohm_m2": 27.6, "resistivity_times_mean_free_path_along_worst_axis_1e-16_ohm_m2": 30.3, "spin_polarisation_of_current_percent": 43}, "ground_state": {"method": "r²SCAN", "program": "dft", "energy_above_hull_meV_per_atom": 121, "magnetic_order": "ferrimagnetic", "kind_of_order_is_decided_in_this_method": false}, "notes_on_the_results": {"notes": ["The plasma frequency is 2.34 eV in the ab plane and 2.53 along c, with a root mean square of 2.41.", "The resistivity times λ is 27.6 × 10⁻¹⁶ Ω m² in the ab plane and 30.3 along c, with a harmonic mean of 28.5.", "The mean plasma frequency is 2.04 eV for the majority spin and 1.28 eV for the minority spin, which add in squares. In these sums the two spins have 0.15 and 0.22 states per eV and atom, with root-mean-square velocities of 3.84 and 2.03 × 10⁵ m/s. With one relaxation time, the current's spin polarisation is 43%, in favour of the majority spin.", "The remaining notes are on the crystal's structure and ground state.", "The magnetic order is undecided, since the lowest states are too close to rank with confidence. DFT often gives a metal weak moments that the real one lacks, so this one's may not be real."]}, "run_times": {"this_property": ["r²SCAN single point with band energies (5 atoms, 1,200 k-points, bands at 100 k-points, spin-polarised): 61 s on 4 vCPUs (AMD EPYC).", "r²SCAN single point with band energies, 2 runs (5 atoms, 1,200 k-points, spin-polarised): 39 s (bands at 264 k-points) and 42 s (bands at 320 k-points) on 16 vCPUs (Intel Xeon).", "BoltzTraP2, band interpolation and Boltzmann transport, 2 runs (5 atoms, 9 bands): 6 s (264 irreducible k-points) and 7 s (100 irreducible k-points) on 4 vCPUs (Intel Xeon).", "Together these used 27 vCPU-minutes."]}}